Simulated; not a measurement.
{"material": "amorphous Ge₁₇Te₈₃", "family": "infrared chalcogenide glasses", "design": {"base": "Te", "second": "Ge", "second_percent": 17, "third": null, "third_percent": 0, "fourth": null, "fourth_percent": 0}, "nominal_atomic_percent": {"Ge": 17.0, "Te": 83.0}, "method": "One cell of this glass, which learned potentials quenched from the melt and DFT then relaxed. One cell's values scatter about the glass's. The melts were cooled under a load, which was chosen to bring six trial glasses near their measured densities. So fast a quench leaves more disorder than a real glass has, and the composition may really crystallise or unmix. VASP then calculated the cells in r²SCAN+rVV10 at one k-point, without spin. A cell counts as relaxed if no force is over 0.15 eV/Å. A learned potential proposes how the ions follow a strain or a field, and directions in which it slides are pinned. That can leave one cell's modulus a fifth too high. The moduli are Voigt's averages, an upper bound. Neighbours are counted within 0.4 Å of the sum of their covalent radii but not across four-membered rings, and their means are over the atoms. The mean bond length averages each kind of bond's median. The formation energy is from the elements' crystals and molecules, whose runs had their own cutoff and k-meshes, with no correction. The electrons' responses are plain r²SCAN's. The spectrum is of independent electrons on a finer mesh, with the empty bands raised by HSE06's shift. Tauc's line is fitted where α is 100,000 to 400,000 per cm. The index is at 1550 nm, from that spectrum alone. The index leaves out the defects' absorption, below the Tauc gap or under 0.25 eV in r²SCAN. A nearly gapless cell's index can be a fifth from the others'.", "check_against_measurements": {"summary": "Against measurements on chalcogenide films and glasses, this method's mean error, and its root-mean-square error in a change, were: density 3% low and 4% (32 cases, and 1 with no value); Young's modulus 14% low and 20% (32 cases); index 7% high and 11% (18 cases); dielectric constant κ 4% high and 24% (8 cases, and 2 with no value); Tauc gap 22% low and 29% (27 cases). Over amorphous materials of all sorts, they were 1% high and 2% for 50 bond lengths, and 1% high and 13% for 53 coordination numbers. Between like materials the Tauc gap did no better than predicting no change. There were too few cases to judge dielectric constant κ. No formation energy or thermal conductivity was compared.", "properties": {"density": {"bar": "met", "least_change_taken_as_resolved": "10%"}, "Young's modulus": {"bar": "missed, with an error in a change of 20%, against a bar of 13% and 44% for predicting no change", "least_change_taken_as_resolved": "22%"}, "refractive index": {"bar": "missed, with an error in a change of 11%, against a bar of 3.5% and 22% for predicting no change", "least_change_taken_as_resolved": "13%"}, "mean bond length": {"bar": "missed, with an error in a change of 2.7% among films, against a bar of 2% and 22% for predicting no change", "least_change_taken_as_resolved": "4%"}, "mean coordination number": {"bar": "missed, with an error in a change of 13% (15% among films), against a bar of 10% and 69% for predicting no change", "least_change_taken_as_resolved": "17%"}}, "failed": {"Tauc gap, between like materials": "an error in a change of 29%, against a bar of 9% and 24% for predicting no change"}}, "atoms_in_the_cell": {"Ge": 17, "Te": 83}, "density_g_per_cm3": 5.493, "youngs_modulus_gpa": 19.559, "mean_coordination": 2.56, "mean_bond_length_angstrom": 2.758, "formation_energy_ev_per_atom": 0.102, "bulk_modulus_gpa": 15.457, "shear_modulus_gpa": 7.586, "failures": [], "structure_from_the_learned_potential": {"cubic_cell_side_angstrom": 15.102, "positions_angstrom": {"Ge": [[13.025, 7.806, 10.442], [2.931, 12.589, 13.691], [10.736, 7.93, 11.666], [7.863, 10.11, 10.609], [0.244, 7.123, 7.769], [9.971, 9.397, 2.955], [11.962, 8.29, 5.902], [13.768, 10.16, 13.53], [6.735, 6.768, 3.01], [11.242, 13.945, 9.967], [2.39, 9.127, 13.405], [11.573, 4.7, 8.263], [0.188, 13.98, 10.481], [9.09, 2.383, 9.566], [15.101, 2.1, 4.172], [11.825, 1.601, 5.868], [1.869, 0.817, 1.672]], "Te": [[5.958, 1.705, 4.697], [11.763, 11.245, 2.63], [0.145, 7.099, 1.03], [8.9, 3.298, 3.151], [8.002, 8.564, 12.687], [0.811, 2.405, 6.572], [2.686, 7.778, 9.323], [12.651, 2.985, 3.719], [3.856, 10.768, 6.283], [2.166, 9.278, 3.644], [6.841, 3.589, 1.065], [2.726, 6.786, 14.721], [6.184, 11.691, 7.57], [13.536, 9.342, 3.939], [4.62, 2.699, 10.505], [14.596, 11.462, 5.591], [13.025, 6.194, 14.422], [14.144, 3.652, 0.127], [4.312, 4.706, 7.078], [14.0, 5.512, 9.538], [13.364, 9.099, 8.023], [6.811, 5.755, 6.548], [0.982, 13.742, 7.886], [0.291, 9.983, 0.523], [9.074, 5.904, 4.042], [8.942, 0.563, 13.864], [0.126, 6.203, 5.212], [7.13, 12.786, 4.133], [0.699, 12.922, 15.068], [13.384, 12.769, 13.41], [13.292, 12.599, 9.148], [8.001, 5.591, 12.525], [2.063, 10.301, 8.283], [9.926, 6.965, 8.772], [7.714, 0.073, 9.601], [10.813, 2.379, 14.979], [13.505, 1.889, 7.923], [7.387, 14.122, 1.711], [2.127, 3.735, 14.229], [5.595, 2.293, 7.802], [3.994, 14.426, 2.158], [8.086, 15.094, 5.385], [4.468, 14.721, 13.949], [9.605, 2.696, 6.663], [6.333, 12.193, 10.982], [4.244, 10.623, 14.701], [2.916, 6.744, 4.903], [0.38, 1.922, 10.87], [6.87, 13.036, 13.601], [9.534, 9.215, 5.562], [4.36, 8.749, 11.446], [10.441, 10.557, 10.173], [4.803, 6.073, 12.545], [1.805, 3.23, 2.709], [2.349, 12.19, 11.192], [11.352, 0.495, 2.299], [10.471, 12.561, 12.127], [11.543, 9.037, 14.127], [7.918, 10.177, 1.488], [4.714, 10.009, 2.798], [11.731, 14.276, 4.94], [14.979, 14.809, 3.008], [1.388, 12.308, 3.824], [9.422, 13.637, 8.108], [10.831, 7.07, 2.071], [5.951, 8.47, 4.817], [12.161, 5.685, 5.77], [4.875, 3.328, 13.856], [11.445, 1.392, 10.422], [7.093, 7.715, 0.623], [6.913, 9.129, 8.395], [5.022, 4.857, 2.782], [3.705, 14.356, 7.996], [10.014, 13.393, 0.998], [10.887, 5.237, 12.326], [3.779, 14.93, 10.733], [7.755, 2.488, 12.165], [3.733, 0.036, 4.865], [2.103, 3.87, 9.938], [15.078, 9.12, 11.503], [1.535, 0.954, 14.16], [7.532, 5.755, 9.419], [13.031, 2.228, 13.118]]}}, "structure_relaxed_by_dft": {"cubic_cell_side_angstrom": 15.291, "positions_angstrom": {"Ge": [[13.206, 8.011, 10.618], [3.039, 12.725, 13.806], [10.965, 8.09, 12.019], [8.025, 10.318, 10.748], [15.185, 7.23, 7.82], [9.827, 9.624, 3.015], [11.88, 8.452, 5.954], [14.167, 10.267, 13.971], [6.566, 6.818, 2.915], [11.427, 14.092, 10.077], [2.676, 9.001, 13.181], [11.501, 4.847, 8.493], [0.251, 14.155, 10.618], [9.439, 2.562, 9.556], [15.271, 1.996, 4.296], [12.124, 1.561, 6.11], [1.868, 0.761, 1.723]], "Te": [[6.622, 1.989, 4.384], [11.766, 11.35, 2.679], [0.467, 7.197, 0.849], [9.185, 3.528, 2.835], [8.302, 8.615, 12.786], [0.934, 2.244, 6.632], [2.319, 7.771, 9.223], [12.869, 2.988, 3.974], [3.635, 10.83, 6.445], [1.896, 9.091, 4.127], [6.855, 3.703, 0.752], [3.026, 6.817, 14.724], [5.664, 12.043, 7.958], [13.424, 9.36, 3.835], [4.883, 2.532, 10.365], [14.61, 11.433, 5.535], [13.234, 6.342, 14.645], [14.364, 3.802, 15.242], [4.515, 4.649, 7.065], [13.956, 5.612, 9.673], [13.239, 9.262, 8.103], [6.834, 6.11, 6.834], [0.967, 13.792, 8.047], [0.414, 10.046, 0.842], [8.957, 5.993, 3.992], [9.147, 0.758, 14.106], [15.011, 6.15, 5.375], [7.119, 13.057, 4.138], [0.897, 13.07, 0.067], [13.891, 12.892, 13.737], [13.503, 12.68, 9.383], [8.19, 5.572, 12.824], [1.736, 10.422, 8.387], [9.967, 7.06, 9.154], [7.988, 0.227, 9.776], [11.26, 2.332, 15.051], [13.832, 1.838, 8.177], [7.528, 14.383, 1.755], [2.305, 3.738, 14.442], [5.889, 2.275, 7.662], [3.9, 14.625, 2.685], [8.297, 15.277, 5.501], [4.723, 14.741, 14.154], [9.792, 2.536, 6.733], [6.538, 12.354, 11.302], [4.347, 10.631, 14.545], [2.573, 6.559, 4.993], [0.607, 1.914, 11.054], [6.979, 12.989, 14.038], [9.451, 9.429, 5.637], [4.353, 8.739, 11.141], [10.652, 10.752, 10.477], [5.014, 6.046, 12.423], [1.632, 3.183, 2.693], [2.387, 12.372, 11.323], [11.545, 0.515, 2.367], [10.712, 12.822, 12.314], [11.762, 9.362, 14.349], [7.689, 10.326, 1.629], [4.192, 9.758, 2.719], [12.075, 14.49, 5.003], [15.011, 14.902, 2.964], [1.291, 12.792, 4.177], [9.539, 13.834, 8.272], [10.737, 7.327, 2.129], [5.712, 8.464, 4.737], [11.963, 5.822, 5.928], [5.001, 3.383, 13.687], [11.691, 1.351, 10.511], [7.145, 7.851, 0.569], [7.054, 9.555, 8.453], [5.062, 4.707, 2.6], [3.661, 14.614, 8.046], [10.122, 13.66, 1.05], [11.057, 5.41, 12.732], [3.915, 14.992, 10.786], [8.072, 2.64, 12.332], [4.169, 0.815, 4.986], [2.346, 3.736, 9.889], [0.127, 9.135, 11.918], [1.719, 0.943, 14.393], [7.554, 5.776, 9.629], [13.468, 2.396, 13.01]]}}, "run_times": ["melt and quench on a learned NEP in LAMMPS, and an anneal on PET-MAD-S 1.6, 6 runs (100 atoms): 801 to 1,432 s each on 4 vCPUs (AMD EPYC).", "r²SCAN+rVV10 relaxation in VASP, 6 runs (100 atoms): 914 to 2,281 s each on 16 vCPUs (AMD EPYC, Intel Xeon).", "r²SCAN response to a field in VASP (100 atoms): 1,595 s on 16 vCPUs (Intel Xeon).", "r²SCAN+rVV10 force constants in VASP (100 atoms): 561 s on 16 vCPUs (Intel Xeon).", "r²SCAN+rVV10 elastic constants in VASP, 6 runs (100 atoms): 786 to 2,176 s each on 16 vCPUs (AMD EPYC, Intel Xeon).", "HSE06 levels in VASP, 4 runs (100 atoms): 183 to 303 s each on 16 vCPUs (AMD EPYC).", "r²SCAN optical spectrum in VASP, 4 runs (100 atoms): 518 to 971 s each on 16 vCPUs (AMD EPYC).", "r²SCAN response to a field in VASP, with no result, 3 runs: 64 to 188 s each on 16 vCPUs (AMD EPYC, Intel Xeon)."]}